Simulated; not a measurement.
{"formula": "K2NaInBr4", "space_group": "P2/m", "property": "refractive index and optical absorption", "method": {"name": "r²SCAN+rVV10 by independent particles, moved to HSE06's gap, without excitons, local fields, phonons or spin–orbit coupling", "program": "dft", "known_error": "In our tests on 54 crystals with direct gaps over 1.2 eV, it missed the refractive index measured below the gap by 3% on average, while Abbe numbers were about a quarter too high, and absorption near the edge was often only half the measured."}, "notes": ["The onsets share the error of HSE06's gap. In our tests on 31 oxides and halides of Zn, Cd, Ga, In, Ge, Sn or Sb, HSE06's gap was nearly always narrower than the measured one, by 0.55 eV on average.", "Coordinates of k are in the reciprocal axes of the conventional cell.", "The remaining notes are on the crystal's structure and ground state.", "The gap of a halide in r²SCAN+rVV10 is typically 25 to 35% too narrow, by our tests."], "structure": {"cell": {"a": 7.772, "b": 4.516, "c": 7.966, "beta": 109.18}, "sites": [["K", "1a", 0, 0, 0], ["K", "1f", 0, 0.5, 0.5], ["Na", "1e", 0.5, 0.5, 0], ["In", "1g", 0.5, 0, 0.5], ["Br", "2m", 0.2663, 0, 0.7694], ["Br", "2n", 0.2575, 0.5, 0.2349]], "relaxed_in": "r²SCAN+rVV10", "starting_structure": "a calculated one from the Alexandria database"}, "values": {"refractive_index_at_long_wavelengths": 1.82, "electronic_permittivity": 3.32, "refractive_index_at_589_nm": 1.88, "refractive_index_at_589_nm_by_polarisation": {"at 8° from a": 1.88, "along b": 1.88, "nearly perpendicular to the ab plane": 1.9}, "birefringence_at_long_wavelengths": 0.02, "birefringence_at_589_nm": 0.019, "abbe_number": 18, "onset_of_direct_absorption_at_1_per_μm_eV": 3.8, "onset_above_band_gap_eV": 0.17, "onset_of_direct_absorption_at_10_per_μm_eV": 4.24, "direct_absorption_at_589_nm_per_μm": 0, "efficiency_of_an_ideal_solar_cell_0.5_μm_thick_by_direct_absorption_percent": 0.3}, "ground_state": {"method": "r²SCAN+rVV10", "program": "dft", "energy_above_hull_meV_per_atom": 42, "magnetic_order": "none"}, "notes_on_the_results": {"notes": ["Every transition is moved up by 0.50 eV, which makes the least direct gap 3.76 eV, as in HSE06. The band gap in HSE06 is 3.63 eV, and without phonons nothing is absorbed between the two.", "The transition across r²SCAN+rVV10's least direct gap, at the zone-boundary point k = (0.5, 0, 0), is allowed: its Kane energy 2|p|²/m is 1.23 eV, as a mean over polarisations.", "Some polarisation reaches 1 per μm at 3.76 eV, and at 4.20 eV all of them do, a spread of 0.44 eV. The first polarisation lies perpendicular to the bc plane and the last along b, 90° apart.", "Up to 11 eV, the mean ε₂, smoothed by 0.1 eV, has peaks of 2.9 at 4.7 eV, 4.6 at 6.5 eV and 3.5 at 8.3 eV."]}, "run_times": {"this_property": ["HSE06 single point with band energies (8 atoms, 24 k-points, bands at 7 k-points): 19 s on 16 vCPUs (Intel Xeon).", "r²SCAN+rVV10 single point with independent-particle optics (8 atoms, 60 k-points, 30-point k-mesh for the optics, 80 bands, k·p interpolation between the k-points): 44 s on 4 vCPUs (Intel Xeon).", "r²SCAN+rVV10 single point with independent-particle optics (8 atoms, 60 k-points, 1 k-point for the optics, 20 empty bands): 27 s on 4 vCPUs (Intel Xeon).", "Together these used 9.8 vCPU-minutes."]}}